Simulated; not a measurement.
{"step": "AlCl4* → AlCl3* + Cl*", "face": "D0₂₃-ZrAl₃(110)", "about": "Part of a network of reactions for the thermal atomic layer deposition of ZrAl3 on itself. The slab was cut from the crystal at rev-vdW-DF2's lattice (a = 4.007, c = 17.296 Å), and is 8.6 Å thick, with its lowest 57% of atoms held and Al outermost. In rev-vdW-DF2 it had the lowest surface energy of 26 endings of 5 low-index faces that aren't polar, each in its smallest cell, at chemical potentials midway between those of the film's equilibria with its two neighbouring solids. In rev-vdW-DF2's tests of this slab with Cl, CO and an adatom, a finer k-mesh than the energies' moved an energy of adsorption by up to 0.03 eV (1.9%), a wider cell (where the site was the same) by 0.01 eV (0.7%), and more held layers by 0.05 eV (3.6%), where the percentages are of those energies' mean size. The film is taken to be this form of the crystal, though it may grow in another, or be amorphous.", "method": "Plane-wave PAW DFT in our DFT code. rev-vdW-DF2 made the structures and vibrations, from starts that learned potentials proposed, and r²SCAN+rVV10, optB88-vdW and RPBE are single points on those structures. optB88-vdW is close kin to rev-vdW-DF2, so their agreement shows little, and RPBE has no dispersion, so it binds large fragments too weakly. A star marks what is adsorbed. Each fragment is alone in its cell on a clean face, where a film that grows is crowded and rough. Energies are electronic, with no zero-point energy unless they say so. The slab is Al66Zr18, with its lowest 48 atoms held, in a cell of 1.47 nm² by 25 Å, with a dipole correction. Its k-mesh is 2×2 shifted for structures and 3×3 shifted for energies, which are extrapolated from a Gaussian smearing of 0.2 eV. Each energy had a search for lower electronic states. rev-vdW-DF2's also tested for a magnet, and the other methods have spin only where it found one. Wavenumbers are with the slab held still, so by the reduced mass the stretch of a bond to one of its atoms is too low, by up to about half where that atom is much the lighter. Reactants and products are each at their lowest found, and apart, from runs that aren't among those timed here. For a metal complex that any cycle doses, a whole silane, H2, O2, O3 and N2O, that is only among the forms in which it lands from the gas. Atoms count as bonded within 1.22 times the sum of their covalent radii plus 0.1 Å, and hollows of different stacking aren't told apart.", "search": "The learned potential PET-MAD began 18 scans and 40 guesses with the bonds half made, and refined the lowest, which it also tried at 24 other places. Another learned potential climbed from 32 copies of the lowest tops. DFT tried 1 of the lowest paths, and a lower one may exist. Moves between sites and conformers are taken to be faster than the step. One calculator jumped between all these structures, which is the likely cause of any warning on its trajectory's energy.", "known_errors": ["Against 15 barriers of small molecules on Ru, Rh, Ir and NiAl, derived from measurements (three are those of functionals that match molecular beams, one of them RPBE), the mean absolute error was 0.41 eV (46% of the mean size) in rev-vdW-DF2, 0.50 (55%) in r²SCAN+rVV10, 0.35 (39%) in optB88-vdW and 0.16 (18%) in RPBE. On average rev-vdW-DF2 put the 7 from the gas 0.56 eV (77%) too low, the 5 splittings on the surface 0.29 eV (31%) too low and the 3 recombinations 0.28 eV (22%) too high. In rev-vdW-DF2, 29 differences between them of over 0.2 eV (0.87 on average) were 58% off, and 86% had the right sign. So rev-vdW-DF2 missed our pass mark (0.2 eV and 25%, with differences under 50% off and 85% right in sign). RPBE met it. Trends between faces are barely tested. No measured case had a halogen, a precursor or a large ligand, or was on Mo or a silicide.", "In all 26 whole reactions that were checked against tabulated enthalpies (of metal halides, carbonyls and RuO₄), all four methods put the way from the gaseous precursor to the film too far uphill, by a mean 1.6 to 1.9 eV a molecule (47% to 57% of the mean size). Their spread doesn't show this error, and how it's shared among the steps is unknown.", "A random 162 steps were searched again on PET-MAD alone, about three times as hard and from another seed. In rev-vdW-DF2 its top was over 0.1 eV lower (about 14% of a typical barrier) in 24, and that much higher in 11. Only 10 of the lower ones were converged saddles that lead to the products, and those were at most 0.5 eV lower.", "As a test of the program alone, VASP made r²SCAN+rVV10 single points on the same structures for 1099 steps of smaller fragments without spin. Its barriers differed from our DFT code's by a mean 0.004 eV (0.6% of their mean size), and by at most 0.03."], "outcome": "In DFT a rough band between a minimum of the reactants and one of the products showed no saddle above both, so the top is the highest minimum on it.", "top_above_the_reactants_eV": {"rev-vdW-DF2": 0.0, "r²SCAN+rVV10": 0.0, "optB88-vdW": 0.0, "RPBE": 0.0, "range": "0.00 eV, of values near zero (0.00 eV without RPBE)"}, "reaction_energy_eV": {"rev-vdW-DF2": -0.42, "r²SCAN+rVV10": -0.46, "optB88-vdW": -0.43, "RPBE": -0.58, "range": "0.16 eV, 34% of their mean size (0.04 eV without RPBE)", "signs": "agree"}, "rates": {"about": "By transition-state theory, at kT/h over the highest in free energy of the top and the two sides, with no tunnelling, diffusion or count of equivalent paths. Where two fragments meet, a constant is per site, and is to be multiplied by both coverages. The adsorbate's atoms vibrate harmonically on a rigid slab, with imaginary modes and those under 50 cm⁻¹ raised to that, which understates the entropy of what is loosely bound.", "°C": [200, 300, 400], "forward": {"rev-vdW-DF2_zero_point_change_to_the_top_eV": 0.0, "rev-vdW-DF2_prefactor_over_the_top_at_300_°C_per_s": "1.2e+13", "log10_rate_constant_per_s": {"rev-vdW-DF2": [13.0, 13.1, 13.1], "r²SCAN+rVV10": [13.0, 13.1, 13.1], "optB88-vdW": [13.0, 13.1, 13.1], "RPBE": [13.0, 13.1, 13.1], "range": [0.0, 0.0, 0.0], "range_without_RPBE": [0.0, 0.0, 0.0]}}, "backward": {"rev-vdW-DF2_zero_point_change_to_the_top_eV": 0.0, "rev-vdW-DF2_prefactor_over_the_top_at_300_°C_per_s": "5.7e+12", "log10_rate_constant_per_s": {"rev-vdW-DF2": [8.2, 9.1, 9.7], "r²SCAN+rVV10": [7.8, 8.7, 9.4], "optB88-vdW": [8.1, 9.0, 9.6], "RPBE": [6.6, 7.7, 8.5], "range": [1.6, 1.4, 1.2], "range_without_RPBE": [0.4, 0.4, 0.3]}}}, "in_rev-vdW-DF2": {"apart": {"AlCl4*": "Al to 4 Al and 1 Zr; Cl to 1 Al (×4)", "AlCl3*": "Al to 4 Al and 1 Zr; Cl to 1 Al (×2)", "Cl*": "Cl to 2 Al"}, "along_the_path": {"before": {"eV_against_the_top_on_the_structures_mesh": 0.0, "parting_Al1–Cl2_Å": 2.5, "bonded": "Al to 4 Al and 1 Zr; Cl to 1 Al (×4)"}, "top": {"eV_against_the_top_on_the_structures_mesh": 0.0, "parting_Al1–Cl2_Å": 2.5, "bonded": "Al to 4 Al and 1 Zr; Cl to 1 Al (×4)"}, "after": {"eV_against_the_top_on_the_structures_mesh": -0.39, "parting_Al1–Cl2_Å": 3.9, "bonded": "Al to 4 Al and 1 Zr; Cl to 2 Al; Cl to 1 Al (×3)"}}, "at_the_top": {"bonds_to_the_slab_Å": {"Al1–Zr(s)": [2.87], "Al1–Al(s)": [2.94, 2.94, 3.01, 3.01], "Cl2–Al(s)": [2.33], "Cl3–Al(s)": [2.33], "Cl4–Al(s)": [2.37], "Cl5–Al(s)": [2.37]}, "own_bonds_Å": {"Al1–Cl2": 2.5, "Al1–Cl3": 2.48, "Al1–Cl4": 2.4, "Al1–Cl5": 2.4}, "bader_charge_e": -2.08, "bader_charges_e": {"Al1": 1.33, "Cl2": -0.85, "Cl3": -0.85, "Cl4": -0.86, "Cl5": -0.86}, "work_function_eV": {"clean": 4.21, "with_it": 4.67}, "d_band_centre_of_the_bonded_atoms_when_clean_eV": 1.24, "largest_move_of_a_slab_atom_Å": 0.15, "wavenumbers_cm-1": "44 60 70 73 145 160 163 166 179 182 198 220 276 280 308", "structure_Å": "Al1 0.00 0.00 1.40; Cl2 -0.05 2.32 2.32; Cl3 -2.30 0.01 2.33; Cl4 2.28 -0.01 2.15; Cl5 0.05 -2.29 2.14; Zr(s) -0.10 0.10 -1.47; Al(s) -0.58 2.56 0.07; Al(s) -2.57 0.53 0.07; Al(s) 2.53 -0.41 -0.18; Al(s) 0.45 -2.52 -0.18"}}, "run_times": ["a search for a fragment's poses with the learned potential PET-MAD (89 atoms): 526 s on 16 vCPUs (AMD EPYC).", "a search for a step's saddles with the learned potential PET-MAD (89 atoms): 683 s on 16 vCPUs (AMD EPYC).", "rev-vdW-DF2 search for a saddle and its ends in our DFT code, with the learned potential PET-MAD choosing the steps (89 atoms): 538 s on 16 vCPUs (AMD EPYC).", "rev-vdW-DF2 relaxation of a slab in our DFT code (84 atoms): 34 s on 16 vCPUs (Intel Xeon).", "rev-vdW-DF2 single point on a slab in our DFT code, with a search for lower electronic states, 3 runs (84 to 89 atoms): 63 to 745 s each on 16 vCPUs (AMD EPYC, Intel Xeon).", "r²SCAN+rVV10 single point on a slab in our DFT code, with a search for lower electronic states, 2 runs (84 to 89 atoms): 91 to 99 s each on 16 vCPUs (AMD EPYC).", "optB88-vdW single point on a slab in our DFT code, with a search for lower electronic states, 2 runs (84 to 89 atoms): 56 to 125 s each on 16 vCPUs (AMD EPYC, Intel Xeon).", "RPBE single point on a slab in our DFT code, with a search for lower electronic states, 2 runs (84 to 89 atoms): 31 to 48 s each on 16 vCPUs (AMD EPYC, Intel Xeon).", "searches for saddles and their ends with a learned potential, and not DFT (89 atoms): 21 s on one shared H100.", "rev-vdW-DF2 force constants of an adsorbate by finite differences in our DFT code (89 atoms): 1,115 s on 16 vCPUs (Intel Xeon)."]}